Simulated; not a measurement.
{"series": "H crossing amorphous mononitrides", "what_changes": "the metal", "about": "These values are gathered from the members' own records, and the series may have further members that aren't given here. A pair of members is compared in the methods that have both. The methods disagree on it if two put it in opposite orders, each by more than any stated margin, and it's otherwise too close to tell if one is within that margin. Signs are counted likewise. A percentage is null where the mean size is within the margin. Agreement between methods doesn't show that they're right.", "quantities": [{"quantity": "the solution energy at a cell's lowest site, from the element's gas (or diamond, or α-boron), in eV", "methods_and_checks": ["Plane-wave PAW DFT in VASP 6.6.1, as means over periodic cells of 100 to 120 atoms that learned potentials quenched. The learned potential PET-MAD-S 1.6 mapped the guest's sites and hops. r²SCAN chose among them, and relaxed the lowest site and the highest saddle. PBEsol and RPBE are single points on those structures, scaled to their own volumes of the host, and may themselves prefer others. No value includes vibrations, and the search can miss a lower site or chain. Between the cells of one glass, the activation energy of diffusion has a standard deviation of about 15%. The solution energy's is 0.06 eV for H in alloys and 0.2 eV in nitrides and carbides (of a typical 0.4 eV), 0.2 to 0.3 eV for N, O and F (about 10%), 0.3 to 0.4 eV for B, C and Cl (35 to 50%), and 0.2, 0.45 and 0.7 eV for He, S and Ar (about 20%). Br's is 0.7 eV, as large as its typical value. A smaller difference between two hosts may be chance. This sort of case hasn't been checked against measurements. For H in metallic glasses, the same calculation mostly gave barriers that were too high, by 30 to 80%, and too low a D."], "members": [{"member": "amorphous TiN", "r²SCAN": -0.71, "PBEsol": -0.76, "RPBE": -0.46}, {"member": "amorphous MoN", "note": "Its record lists doubts.", "r²SCAN": -0.33, "PBEsol": -0.48, "RPBE": -0.14}, {"member": "amorphous TaN", "r²SCAN": -0.37, "PBEsol": -0.44, "RPBE": -0.17}, {"member": "amorphous WN", "r²SCAN": -0.35, "PBEsol": -0.44, "RPBE": -0.1}], "agreement": {"margin": 0.05, "all methods": {"on_each_member's_sign": {"agree": 4, "disagree": 0}, "on_each_pair's_order": {"agree": 3, "disagree": 0, "too_close_to_tell": 3}}, "PBEsol against r²SCAN": {"on_each_member's_sign": {"agree": 4, "disagree": 0}, "on_each_pair's_order": {"agree": 3, "disagree": 0, "too_close_to_tell": 3}, "mean_difference": -0.09, "mean_absolute_difference_as_percent_of_the_mean_size": 20.5, "mean_absolute_difference_in_changes_between_members_as_percent_of_their_mean_size": 27.6}, "RPBE against r²SCAN": {"on_each_member's_sign": {"agree": 4, "disagree": 0}, "on_each_pair's_order": {"agree": 3, "disagree": 0, "too_close_to_tell": 3}, "mean_difference": 0.222, "mean_absolute_difference_as_percent_of_the_mean_size": 50.6, "mean_absolute_difference_in_changes_between_members_as_percent_of_their_mean_size": 19.8}}}, {"quantity": "the activation energy of permeation: the highest saddle on the lowest endless chain, from the element's gas (or diamond, or α-boron), in eV", "methods_and_checks": ["Plane-wave PAW DFT in VASP 6.6.1, as means over periodic cells of 100 to 120 atoms that learned potentials quenched. The learned potential PET-MAD-S 1.6 mapped the guest's sites and hops. r²SCAN chose among them, and relaxed the lowest site and the highest saddle. PBEsol and RPBE are single points on those structures, scaled to their own volumes of the host, and may themselves prefer others. No value includes vibrations, and the search can miss a lower site or chain. Between the cells of one glass, the activation energy of diffusion has a standard deviation of about 15%. The solution energy's is 0.06 eV for H in alloys and 0.2 eV in nitrides and carbides (of a typical 0.4 eV), 0.2 to 0.3 eV for N, O and F (about 10%), 0.3 to 0.4 eV for B, C and Cl (35 to 50%), and 0.2, 0.45 and 0.7 eV for He, S and Ar (about 20%). Br's is 0.7 eV, as large as its typical value. A smaller difference between two hosts may be chance. This sort of case hasn't been checked against measurements. For H in metallic glasses, the same calculation mostly gave barriers that were too high, by 30 to 80%, and too low a D."], "members": [{"member": "amorphous TiN", "r²SCAN": 1.3, "PBEsol": 1.01, "RPBE": 1.4}, {"member": "amorphous MoN", "note": "Its record lists doubts.", "r²SCAN": 1.05, "PBEsol": 0.84, "RPBE": 1.15}, {"member": "amorphous TaN", "r²SCAN": 0.92, "PBEsol": 0.68, "RPBE": 1.05}, {"member": "amorphous WN", "r²SCAN": 1.28, "PBEsol": 0.95, "RPBE": 1.34}], "agreement": {"margin": 0.05, "all methods": {"on_each_member's_sign": {"agree": 4, "disagree": 0}, "on_each_pair's_order": {"agree": 5, "disagree": 0, "too_close_to_tell": 1}}, "PBEsol against r²SCAN": {"on_each_member's_sign": {"agree": 4, "disagree": 0}, "on_each_pair's_order": {"agree": 5, "disagree": 0, "too_close_to_tell": 1}, "mean_difference": -0.268, "mean_absolute_difference_as_percent_of_the_mean_size": 23.5, "mean_absolute_difference_in_changes_between_members_as_percent_of_their_mean_size": 29.9}, "RPBE against r²SCAN": {"on_each_member's_sign": {"agree": 4, "disagree": 0}, "on_each_pair's_order": {"agree": 5, "disagree": 0, "too_close_to_tell": 1}, "mean_difference": 0.0975, "mean_absolute_difference_as_percent_of_the_mean_size": 8.6, "mean_absolute_difference_in_changes_between_members_as_percent_of_their_mean_size": 15.3}}}, {"quantity": "the activation energy of diffusion: the highest saddle on the lowest endless chain, over the lowest site, in eV", "methods_and_checks": ["Plane-wave PAW DFT in VASP 6.6.1, as means over periodic cells of 100 to 120 atoms that learned potentials quenched. The learned potential PET-MAD-S 1.6 mapped the guest's sites and hops. r²SCAN chose among them, and relaxed the lowest site and the highest saddle. PBEsol and RPBE are single points on those structures, scaled to their own volumes of the host, and may themselves prefer others. No value includes vibrations, and the search can miss a lower site or chain. Between the cells of one glass, the activation energy of diffusion has a standard deviation of about 15%. The solution energy's is 0.06 eV for H in alloys and 0.2 eV in nitrides and carbides (of a typical 0.4 eV), 0.2 to 0.3 eV for N, O and F (about 10%), 0.3 to 0.4 eV for B, C and Cl (35 to 50%), and 0.2, 0.45 and 0.7 eV for He, S and Ar (about 20%). Br's is 0.7 eV, as large as its typical value. A smaller difference between two hosts may be chance. This sort of case hasn't been checked against measurements. For H in metallic glasses, the same calculation mostly gave barriers that were too high, by 30 to 80%, and too low a D."], "members": [{"member": "amorphous TiN", "r²SCAN": 2.01, "PBEsol": 1.77, "RPBE": 1.87}, {"member": "amorphous MoN", "note": "Its record lists doubts.", "r²SCAN": 1.38, "PBEsol": 1.32, "RPBE": 1.29}, {"member": "amorphous TaN", "r²SCAN": 1.3, "PBEsol": 1.12, "RPBE": 1.22}, {"member": "amorphous WN", "r²SCAN": 1.64, "PBEsol": 1.39, "RPBE": 1.43}], "agreement": {"margin": 0.05, "all methods": {"on_each_member's_sign": {"agree": 4, "disagree": 0}, "on_each_pair's_order": {"agree": 6, "disagree": 0}}, "PBEsol against r²SCAN": {"on_each_member's_sign": {"agree": 4, "disagree": 0}, "on_each_pair's_order": {"agree": 6, "disagree": 0}, "mean_difference": -0.182, "mean_absolute_difference_as_percent_of_the_mean_size": 11.5, "mean_absolute_difference_in_changes_between_members_as_percent_of_their_mean_size": 26.4}, "RPBE against r²SCAN": {"on_each_member's_sign": {"agree": 4, "disagree": 0}, "on_each_pair's_order": {"agree": 6, "disagree": 0}, "mean_difference": -0.13, "mean_absolute_difference_as_percent_of_the_mean_size": 8.2, "mean_absolute_difference_in_changes_between_members_as_percent_of_their_mean_size": 18.4}}}]}